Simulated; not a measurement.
{"formula": "TmCrO4", "space_group": "I4_122", "property": "lattice thermal conductivity", "of": {"temperature_K": 300}, "method": {"name": "the phonons' Boltzmann equation with three-phonon, four-phonon and isotope scattering but none by spins, and wave-like tunnelling between branches, on forces from r²SCAN+U", "program": "Our DFT code, phono3py 4.13 and FourPhonon 1.3, with our own scripts for the force constants", "known_error": "Our test against measurement left out runs that failed such a check."}, "notes": ["The forces are those of the ferromagnetic state that was calculated, at 0 K. Heat that the spins carry is left out, and so is their scattering of phonons. That scattering would lower the lattice's part, above all where the spins are disordered. In our test at 300 K, MnF₂, MnO and MnTe, and NiO and Fe₂O₃ with a U, came out at 0.7 to 1.4 times their measured conductivities, but Cr₂O₃ at 3.4 times.", "The 4f levels of Tm, which scatter phonons and hold heat in a real crystal, are left out.", "Wavevectors q are in the reciprocal axes of the conventional cell.", "Our tests of these vibrations against measurement had no crystal with a partly filled 4f shell in the core.", "The remaining notes are on the crystal's structure and ground state.", "Tm is calculated as trivalent, with its 4f electrons held in the core, so their moment and levels are left out. Its PAW file is pslibrary's, regenerated with an added f projector that was set by agreement with VASP.", "Tm's empty 4f level may really lie below the conduction band, and narrow the gap.", "r²SCAN+U can choose the wrong magnetic order, or give one to a crystal that really has none.", "With a U, an order of the d orbitals can distort a crystal far more than it really does."], "caution": "Some of these results are doubtful; see the notes after them.", "values": {"conductivity_W_per_m_K": null}, "structure": {"cell": {"a": 7.012, "c": 6.173}, "sites": [["Tm", "4a", 0, 0, 0], ["Cr", "4b", 0, 0, 0.5], ["O", "16g", 0.0047, 0.1848, 0.3237]], "relaxed_in": "r²SCAN+U (U = 1 eV on Cr)", "starting_structure": "a measured one from the Crystallography Open Database"}, "ground_state": {"method": "r²SCAN+U", "program": "our DFT code", "energy_above_hull_meV_per_atom": 0, "magnetic_order_without_4f_moments": "ferromagnetic"}, "notes_on_the_results": {"notes": ["Those differ slightly, which adds to the error of any difference between the runs, and can by itself fail a check.", "The conductivity isn't settled, since the fitted force constants miss the harmonic forces by 7.3%, where the limit is 5%. That is a failure of the fit, which in a magnet or a metal can come of the electrons changing their state as the atoms move.", "The fitted force constants miss the cubic forces by 26.7%, where the limit is 25%. That is a failure of the fit, which in a magnet or a metal can come of the electrons changing their state as the atoms move. The solution itself came to 5.81 W/(m K), as a mean over directions. That and the figures below may be far off, and count as no values. The force constants were fitted to the forces in 114 randomly displaced supercells, with Born charges found by perturbation theory in our DFT code with PBEsol+U, on the crystal as relaxed in that, with a U of 2.8 eV on Cr.", "By direction, the solution came to 5.01 W/(m K) in the plane of a and b, and 7.42 along c.", "The heat capacity is 2.49 MJ/(m³ K). In displacements as large as classical thermal motion's, the cubic forces are 16% of the harmonic ones. The strongest bonds set that figure, which says little of a loosely held atom. Over all the modes, most of which carry little heat, the phonons' widths are on average 3.0% of their frequencies. Four-phonon collisions make 6% of the scattering of those that carry the heat.", "Half of the heat is carried by phonons below 65 cm⁻¹, and nine tenths below 163, in a spectrum that reaches 953 and whose widest gap runs from 449 to 734. Half is carried by free paths of over 27 nm, in modes that hold 1.3% of the heat capacity. Half is carried by phonons that are faster than 3.0 km/s, and half by those that live longer than 8.2 ps. These medians follow whichever modes still carry the heat, so more scattering can raise them.", "By frequency, in steps of 50 cm⁻¹ from zero, the shares of the heat are 30, 48, 11, 3, 1, 1 and 2%, with 4% above 350. By branch, counted from the lowest at each wavevector, the first 6 carry 31, 27, 22, 1, 2 and 4%, and the other 30 together 14%.", "These are the 8 modes with the largest shares of the heat on this mesh of 686 wavevectors, each with its number of equivalent wavevectors, its frequency, speed and lifetime, and their joint share: branch 3 at q = (1/7, 0, 1/7), ×8, 65 cm⁻¹, 6.2 km/s, 14 ps, 4.9%; branch 3 at q = (1/7, 0, 0), ×4, 43 cm⁻¹, 6.0 km/s, 22 ps, 4.0%; branch 2 at q = (1/7, 0, 0), ×4, 20 cm⁻¹, 2.8 km/s, 89 ps, 3.4%; branch 3 at q = (1/7, 1/7, 1/7), ×8, 72 cm⁻¹, 5.7 km/s, 12 ps, 3.4%; branch 1 at q = (1/7, 0, 1/7), ×8, 24 cm⁻¹, 2.6 km/s, 38 ps, 2.4%; branch 2 at q = (1/7, 0, 1/7), ×8, 39 cm⁻¹, 3.8 km/s, 18 ps, 2.4%; branch 3 at q = (0, 0, 1/7), ×2, 57 cm⁻¹, 7.1 km/s, 15 ps, 2.2%; branch 1 at q = (0, 0, 1/7), ×2, 15 cm⁻¹, 3.0 km/s, 74 ps, 2.0%. The modes nearest Γ also stand for the longer waves that the mesh misses, so their shares, and those of the lowest frequencies, depend on the mesh.", "It would be 7% higher without four-phonon scattering, the same with one isotope of each element, and the same by relaxation times. Tunnelling between modes gives 6% of it, or 0.37 W/(m K), which is left out of the shares of the heat above. Our own correction for the longest sound waves, which phono3py's mesh samples poorly, gives 12% of the conductivity. In grains of 100 nm, whose walls scatter every phonon, it is 4.23 W/(m K), or 73% as much. That includes 0.37 W/(m K) of tunnelling, which was calculated again with the walls' scattering added to the modes' widths. Of the heat in those grains, tunnelling aside, half is carried below 72 cm⁻¹ and nine tenths below 230, and the lowest three branches carry 72%. With tunnelling, the conductivity within such a grain is 3.65 W/(m K) along a, 3.65 along b and 5.39 along c. Tunnelling isn't calculated again for the mean values without four-phonon scattering and with one isotope of each element, but is held at 0.37 W/(m K).", "By the fitted force constants, the lowest optical mode at Γ is 90 cm⁻¹, moving the atoms mostly perpendicular to c, with 99% of its kinetic energy on O; and the lowest mode of the waves that double the cell, at the zone-boundary point q = (0, 0, 1), is 46 cm⁻¹, moving the atoms mostly perpendicular to c, with 63% of its kinetic energy on Tm, 19% on Cr and 18% on O. A mode can be low because its atoms are heavy, so these shares needn't show which atom is held most loosely.", "A separate calculation of its harmonic spectrum, by frozen waves, found no imaginary mode at its own wavevectors.", "The remaining notes are on the crystal's structure and ground state.", "The crystal's structure is within 0.1 Å of space group I4_1/amd.", "The crystal's relaxation began in space group I4_1/amd with 12 atoms in the primitive cell, and didn't keep that symmetry.", "Learned potentials relaxed some other structures of this formula and put them higher, and DFT didn't calculate them, so one may still be lower.", "In our tests on oxides of tetravalent or pentavalent Cr, so narrow a gap in r²SCAN with a U was typically a quarter of HSE06's. So it may be several times too narrow, though the only one that we could set against measurement was too wide."]}, "run_times": {"this_property": ["Drawing of randomly displaced supercells: 3 s on 4 vCPUs (Intel Xeon).", "Our DFT code, r²SCAN+U single point, 119 runs (spin-polarised): from 42 s (36 atoms, 45 k-points) to 17 min (60 atoms, 72 k-points) on 16 vCPUs, summing to 7.0 h.", "Our DFT code, r²SCAN+U single point (60 atoms, 25 k-points, spin-polarised): 7.5 min on 16 vCPUs (AMD EPYC).", "Our DFT code, r²SCAN+U single point, 2 runs (60 atoms, 3×3×3 k-mesh, spin-polarised): 16 min each on 32 vCPUs (AMD EPYC).", "Our DFT code, r²SCAN+U single point, with its SCF unconverged, 2 runs (60 atoms, 3×3×3 k-mesh, spin-polarised): 13 to 14 min each on 16 vCPUs (AMD EPYC).", "Our DFT code, PBEsol+U single point, 5 runs (12 atoms, spin-polarised): from 6 s (32 k-points, light settings) to 32 s (256 k-points) on 4 vCPUs (AMD EPYC), summing to 64 s.", "Our DFT code, PBEsol+U search for the lowest filling of the orbitals, 2 runs (12 atoms, 3×3×3 k-mesh, spin-polarised, light settings): 7 to 55 s each on 4 vCPUs (AMD EPYC).", "Our DFT code, PBEsol+U relaxation (12 atoms, 5×5×5 k-mesh, spin-polarised, 9 steps): 2.2 min on 4 vCPUs (AMD EPYC).", "Our DFT code, PBEsol+U relaxation (12 atoms, 256 k-points, spin-polarised, 2 steps): 18 s on 16 vCPUs (AMD EPYC).", "Our DFT code, PBEsol+U single point with band energies (12 atoms, 256 k-points, bands at 97 k-points, spin-polarised): 18 s on 16 vCPUs (AMD EPYC).", "Our DFT code, PBEsol+U single point with band energies, 2 runs (12 atoms, 256 k-points, spin-polarised): 30 s (bands at 10 k-points) and 35 s (bands at 39 k-points) on 4 vCPUs (AMD EPYC).", "Our DFT code, PBEsol+U DFPT permittivity and Born charges with their ground state (12 atoms, 256 k-points, 256-point k-mesh for the field's response in a reduced basis, 1,152-point k-mesh for the sum of the electric susceptibility, spin-polarised): 2.7 min on 16 vCPUs (AMD EPYC).", "phono3py and FourPhonon, phonon Boltzmann transport with three-phonon scattering and randomly sampled four-phonon processes, after a fit of force constants to given forces (12 atoms, 686 three-phonon q-points): 2.6 min on 16 vCPUs (AMD EPYC).", "Together these used 140 vCPU-hours."]}}